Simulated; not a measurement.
{"material": "ScRh on 4H-SiC(000-1)", "family": "contacts to silicon carbide", "design": {"semiconductor": "4H-SiC", "face": "(000-1)", "contact": "ScRh"}, "name": "ScRh on 4H-SiC(000-1)", "semiconductor": "4H-SiC", "semiconductor_face": "(000-1)", "contact": "ScRh", "contact_structure": "relaxed from COD 2310892", "contact_space_group": "Pm-3m", "spin": "none, so any magnetic order is left out", "terminating_element": null, "segregated_element": null, "method": "Periodic cells of alternating semiconductor and contact, each with two interfaces and its own orientation of the contact, which takes the strain. The learned potential PET-MAD chose each cell's endings and arrangement. Our DFT code then relaxed all but the semiconductor's middle in r²SCAN (PAW, 480 eV). A barrier joins r²SCAN's Fermi level to the bulk's HSE06 band edges through the electrostatic potential in that middle, with spin–orbit coupling in the valence edge. It is the named face's, and the interface energy is the mean of that face's and the opposite one's. The interface energy is against the bulk semiconductor and the strained contact, whose strain energy is the learned potential's, at the chemical potentials given, which are in the middle of any range that is left free, and against the pure element for any added atoms. That with no reservoir has each cell at the potentials that favour it least, of those that the two crystals allow. A relaxation has settled once its forces are under 0.12 eV/Å and the next step promises under 0.03 eV, or once they are under 0.35 eV/Å and two steps have gained under 0.03 eV.", "check_against_measurements": {"summary": "This method failed its comparison with measurements on such contacts. Against 8 published barriers of cleanly laid or reacted contacts on bare 6H-SiC, it was 0.39 eV off (root mean square), and 0.18 eV too high on average. Seven more, on oxygen-covered 3C-SiC, were 0.71 eV too low. Over all 15, the difference between two contacts was 0.51 eV off, which is worse than the 0.41 eV of predicting none, and had the right sign in only 12 of 23 pairs that differ by 0.2 eV or more. Most compounds, and interface energies, are unchecked. The calculated gaps are 0.11 to 0.14 eV under the measured ones in Hara's thesis (Kyoto University). So these values are this method's, and aren't known to be a real contact's.", "properties": {}}, "notes": ["on this polar face the barrier is rough, as the potential's slope in the semiconductor's middle is followed in a straight line to the face", "every interface is clean and at 0 K; the search lets the outer 3 to 4 Å of each crystal mix, which for a reactive metal can take up most or all of the contact, as that may be only 11 Å thick", "the search is short and can miss the lowest arrangement, and the barriers have no image lowering or band bending", "the k-mesh is shifted to leave out the zone's centre, so states at a band's very edge aren't sampled; a negative barrier means that the Fermi level lies in the band, and its size is rough", "VASP supplied the band edges' small steps from the k-mesh to the true extrema, and the spin–orbit shift", "the search could add or remove outer atoms, so the element that meets the contact needn't be the one that usually ends this face"], "caution": "Some of these results are doubtful; see the notes after them.", "electron_barrier_eV": 1.78, "hole_barrier_eV": 1.35, "hse06_band_gap_eV": 3.14, "interface_energy_J_per_m2": 1.52, "interface_energy_with_no_reservoir_J_per_m2": 2.06, "values_are": "means over the cells", "cells_without_a_result": 0, "barrier_standard_error_eV": 0.16, "barrier_standard_error_is": "from the 0.27 eV by which such a contact's cells usually scatter", "chemical_potentials_against_the_elements_eV": {"Si": -0.36, "C": -0.36, "Sc": -1.09, "Rh": -1.09}, "cells": [{"contact_face": "(111)", "contact_strains_percent": [3.5, 3.5], "area_angstrom2": 57.4, "formula": "C56Rh22Sc20Si63", "electron_barrier_eV": 2.01, "hole_barrier_eV": 1.13, "interface_energy_J_per_m2": 1.57, "rough_electron_barrier_at_the_opposite_face_eV": 1.65, "k_mesh": [4, 4, 1], "largest_force_eV_per_angstrom": 0.087, "relaxation_settled": true, "thickest_mixed_layer_angstrom": 0.1, "contact_atoms": 42, "contact_atoms_over_3.6_angstrom_from_the_semiconductors": 25, "structure_from_the_learned_potential": {"lattice_angstrom": [[6.152, 5.327, 0.0], [-7.689, 2.664, 0.0], [-2.897, -2.788, 35.036]], "species": ["Sc", "Sc", "Sc", "Rh", "Rh", "Rh", "Sc", "Sc", "Sc", "Rh", "Rh", "Si", "Si", "Rh", "Si", "Si", "Si", "Si", "Si", "Si", "Si", "C", "C", "C", "C", "C", "C", "C", "Si", "Si", "Si", "Si", "Si", "Si", "Si", "C", "C", "C", "C", "C", "C", "C", "Si", "Si", "Si", "Si", "Si", "Si", "Si", "C", "C", "C", "C", "C", "C", "C", "Si", "Si", "Si", "Si", "Si", "Si", "Si", "C", "C", "C", "C", "C", "C", "C", "Si", "Si", "Si", "Si", "Si", "Si", "Si", "C", "C", "C", "C", "C", "C", "C", "Si", "Si", "Si", "Si", "Si", "Si", "Si", "C", "C", "C", "C", "C", "C", "C", "Si", "Si", "Si", "Si", "Si", "Si", "Si", "C", "C", "C", "C", "C", "C", "C", "Si", "Si", "Si", "Si", "Si", "Si", "Si", "C", "C", "C", "C", "C", "C", "C", "Si", "Si", "Si", "Si", "Si", "Sc", "Sc", "Rh", "Rh", "Rh", "Rh", "Sc", "Sc", "Sc", "Rh", "Rh", "Rh", "Sc", "Sc", "Sc", "Rh", "Rh", "Rh", "Sc", "Sc", "Sc", "Rh", "Rh", "Rh", "Sc", "Sc", "Sc", "Rh", "Rh", "Rh"], "cartesian_positions_angstrom": [[3.595, 5.338, -15.492], [-0.996, 4.454, -15.459], [-5.601, 3.621, -15.311], [-0.503, 1.777, -14.654], [-3.408, 5.371, -14.706], [1.05, 6.285, -14.489], [1.4, 3.735, -13.505], [-3.17, 2.588, -13.47], [-1.418, 6.934, -13.411], [3.773, 5.164, -12.871], [-0.983, 4.296, -12.761], [-3.928, 5.33, -12.508], [-0.699, 1.611, -12.42], [-5.916, 3.772, -12.357], [-0.056, 5.264, -10.588], [3.113, 5.318, -10.522], [-4.674, 2.712, -10.434], [0.036, 0.07, -10.372], [-1.501, 2.694, -10.369], [-3.094, 5.331, -10.355], [1.569, 2.614, -10.325], [1.512, 6.205, -9.934], [-1.535, 6.238, -9.846], [-3.086, 3.54, -9.783], [-1.544, 0.898, -9.74], [0.031, 3.554, -9.747], [3.069, 3.574, -9.723], [-6.148, 3.55, -9.625], [1.527, 6.209, -7.96], [-1.532, 6.224, -7.909], [-3.084, 3.546, -7.879], [-1.54, 0.892, -7.86], [0.011, 3.557, -7.862], [3.077, 3.564, -7.852], [-6.15, 3.554, -7.788], [-3.096, 1.768, -7.275], [-1.541, 4.445, -7.276], [0.005, 7.086, -7.261], [1.538, 4.457, -7.257], [4.625, 4.442, -7.252], [-4.604, 4.448, -7.228], [-0.009, 1.785, -7.222], [-0.005, 1.782, -5.339], [1.539, 4.45, -5.358], [-4.606, 4.443, -5.341], [4.62, 4.44, -5.355], [-3.085, 1.772, -5.366], [-1.539, 4.443, -5.365], [0.003, 7.091, -5.359], [-6.151, 3.547, -4.723], [3.077, 3.557, -4.722], [-3.071, 3.547, -4.725], [-1.537, 6.213, -4.722], [-1.543, 0.89, -4.723], [0.0, 3.56, -4.722], [1.538, 6.217, -4.718], [-6.152, 3.552, -2.832], [3.076, 3.552, -2.832], [-3.076, 3.552, -2.832], [-1.538, 6.215, -2.832], [-1.538, 0.888, -2.832], [0.0, 3.552, -2.832], [1.538, 6.215, -2.832], [-4.614, 2.664, -2.209], [-3.076, 5.327, -2.209], [-1.538, 2.664, -2.209], [0.0, 5.327, -2.209], [0.0, 0.0, -2.209], [1.538, 2.664, -2.209], [3.076, 5.327, -2.209], [-4.614, 2.664, -0.315], [-3.076, 5.327, -0.315], [-1.538, 2.664, -0.315], [0.0, 5.327, -0.315], [0.0, 0.0, -0.315], [1.538, 2.664, -0.315], [3.076, 5.327, -0.315], [-6.152, 3.552, 0.315], [3.076, 3.552, 0.315], [-3.076, 3.552, 0.315], [-1.538, 6.215, 0.315], [-1.538, 0.888, 0.315], [0.0, 3.552, 0.315], [1.538, 6.215, 0.315], [-6.152, 3.552, 2.203], [3.076, 3.552, 2.203], [-3.076, 3.552, 2.203], [-1.538, 6.215, 2.203], [-1.538, 0.888, 2.203], [0.0, 3.552, 2.203], [1.538, 6.215, 2.203], [0.0, 1.776, 2.826], [1.538, 4.44, 2.826], [-4.614, 4.44, 2.826], [4.614, 4.44, 2.826], [-3.076, 1.776, 2.826], [-1.538, 4.44, 2.826], [0.0, 7.103, 2.826], [0.0, 1.786, 4.72], [1.536, 4.443, 4.731], [-4.617, 4.434, 4.714], [4.622, 4.436, 4.721], [-3.081, 1.768, 4.723], [-1.535, 4.444, 4.731], [0.0, 7.101, 4.729], [-6.16, 3.555, 5.351], [3.084, 3.538, 5.335], [-3.081, 3.548, 5.342], [-1.535, 6.221, 5.378], [-1.526, 0.888, 5.334], [-0.006, 3.555, 5.373], [1.531, 6.216, 5.365], [-3.09, 3.538, 7.22], [-1.548, 0.877, 7.216], [3.09, 3.556, 7.22], [-6.167, 3.565, 7.239], [-0.013, 3.584, 7.287], [-1.494, 6.204, 7.294], [1.533, 6.18, 7.286], [3.088, 5.315, 7.783], [1.545, 2.678, 7.837], [-4.632, 2.668, 7.845], [-1.566, 2.636, 7.85], [-3.053, 5.312, 7.868], [-0.014, 0.012, 7.92], [0.007, 5.326, 7.947], [1.627, 2.938, 9.703], [-2.782, 4.958, 9.713], [-4.87, 2.696, 9.715], [-1.753, 2.697, 9.748], [-7.367, 2.733, 9.832], [3.635, 5.097, 9.851], [0.119, 5.297, 10.284], [-4.568, 4.594, 11.095], [0.035, 2.13, 11.132], [-3.615, 1.582, 11.331], [-2.189, 6.475, 11.379], [-1.994, 3.646, 12.35], [-6.224, 2.6, 12.363], [2.632, 4.266, 12.477], [0.191, 5.245, 13.22], [-1.383, 0.745, 13.28], [-4.367, 4.344, 13.63], [-2.34, 6.206, 14.223], [0.615, 2.518, 14.133], [-3.829, 1.66, 14.218], [-1.831, 3.489, 15.096], [-6.438, 2.579, 15.078], [2.727, 4.326, 15.104], [-1.337, 0.814, 15.98], [0.199, 5.219, 15.971], [-4.398, 4.353, 16.114], [-2.34, 6.134, 16.948], [0.689, 2.58, 16.873], [-3.888, 1.675, 16.899], [-1.841, 3.487, 17.846], [-6.473, 2.548, 17.728], [2.777, 4.354, 17.753], [-1.336, 0.776, 18.742], [0.198, 5.238, 18.767], [-4.376, 4.374, 18.783]]}, "structure_relaxed_in_r2scan": {"lattice_angstrom": [[6.152, 5.327, 0.0], [-7.689, 2.664, 0.0], [-2.786, -2.807, 35.042]], "species": ["Sc", "Sc", "Sc", "Rh", "Rh", "Rh", "Sc", "Sc", "Sc", "Rh", "Rh", "Si", "Si", "Rh", "Si", "Si", "Si", "Si", "Si", "Si", "Si", "C", "C", "C", "C", "C", "C", "C", "Si", "Si", "Si", "Si", "Si", "Si", "Si", "C", "C", "C", "C", "C", "C", "C", "Si", "Si", "Si", "Si", "Si", "Si", "Si", "C", "C", "C", "C", "C", "C", "C", "Si", "Si", "Si", "Si", "Si", "Si", "Si", "C", "C", "C", "C", "C", "C", "C", "Si", "Si", "Si", "Si", "Si", "Si", "Si", "C", "C", "C", "C", "C", "C", "C", "Si", "Si", "Si", "Si", "Si", "Si", "Si", "C", "C", "C", "C", "C", "C", "C", "Si", "Si", "Si", "Si", "Si", "Si", "Si", "C", "C", "C", "C", "C", "C", "C", "Si", "Si", "Si", "Si", "Si", "Si", "Si", "C", "C", "C", "C", "C", "C", "C", "Si", "Si", "Si", "Si", "Si", "Sc", "Sc", "Rh", "Rh", "Rh", "Rh", "Sc", "Sc", "Sc", "Rh", "Rh", "Rh", "Sc", "Sc", "Sc", "Rh", "Rh", "Rh", "Sc", "Sc", "Sc", "Rh", "Rh", "Rh", "Sc", "Sc", "Sc", "Rh", "Rh", "Rh"], "cartesian_positions_angstrom": [[3.527, 5.358, -15.504], [-1.086, 4.47, -15.437], [-5.698, 3.658, -15.298], [-0.592, 1.776, -14.651], [-3.514, 5.335, -14.704], [0.979, 6.315, -14.549], [1.37, 3.799, -13.467], [-3.26, 2.564, -13.442], [-1.444, 6.975, -13.356], [3.8, 5.14, -12.881], [-0.986, 4.397, -12.758], [-3.946, 5.364, -12.483], [-0.726, 1.69, -12.406], [-5.922, 3.83, -12.383], [-0.036, 5.26, -10.592], [3.129, 5.313, -10.524], [-4.67, 2.707, -10.462], [0.044, 0.063, -10.363], [-1.493, 2.662, -10.341], [-3.082, 5.323, -10.346], [1.573, 2.602, -10.328], [1.528, 6.2, -9.941], [-1.519, 6.229, -9.842], [-3.073, 3.531, -9.79], [-1.531, 0.88, -9.72], [0.041, 3.544, -9.751], [3.074, 3.567, -9.728], [-6.138, 3.541, -9.621], [1.538, 6.205, -7.959], [-1.524, 6.221, -7.903], [-3.075, 3.538, -7.883], [-1.53, 0.882, -7.85], [0.023, 3.554, -7.866], [3.078, 3.56, -7.857], [-6.142, 3.547, -7.787], [-3.085, 1.764, -7.27], [-1.533, 4.439, -7.276], [0.014, 7.081, -7.254], [1.546, 4.453, -7.252], [4.629, 4.432, -7.247], [-4.596, 4.443, -7.23], [0.001, 1.782, -7.219], [-0.001, 1.78, -5.338], [1.542, 4.448, -5.355], [-4.603, 4.441, -5.343], [4.622, 4.436, -5.352], [-3.082, 1.771, -5.363], [-1.536, 4.441, -5.364], [0.007, 7.089, -5.355], [-6.148, 3.547, -4.725], [3.078, 3.554, -4.722], [-3.069, 3.547, -4.726], [-1.534, 6.212, -4.723], [-1.541, 0.887, -4.724], [0.003, 3.558, -4.723], [1.541, 6.215, -4.718], [-6.152, 3.552, -2.832], [3.076, 3.552, -2.832], [-3.076, 3.552, -2.832], [-1.538, 6.215, -2.832], [-1.538, 0.888, -2.832], [0.0, 3.552, -2.832], [1.538, 6.215, -2.832], [-4.614, 2.664, -2.209], [-3.076, 5.327, -2.209], [-1.538, 2.664, -2.209], [0.0, 5.327, -2.209], [0.0, 0.0, -2.209], [1.538, 2.664, -2.209], [3.076, 5.327, -2.209], [-4.614, 2.664, -0.315], [-3.076, 5.327, -0.315], [-1.538, 2.664, -0.315], [0.0, 5.327, -0.315], [0.0, 0.0, -0.315], [1.538, 2.664, -0.315], [3.076, 5.327, -0.315], [-6.152, 3.552, 0.315], [3.076, 3.552, 0.315], [-3.076, 3.552, 0.315], [-1.538, 6.215, 0.315], [-1.538, 0.888, 0.315], [0.0, 3.552, 0.315], [1.538, 6.215, 0.315], [-6.152, 3.552, 2.203], [3.076, 3.552, 2.203], [-3.076, 3.552, 2.203], [-1.538, 6.215, 2.203], [-1.538, 0.888, 2.203], [0.0, 3.552, 2.203], [1.538, 6.215, 2.203], [0.0, 1.776, 2.826], [1.538, 4.44, 2.826], [-4.614, 4.44, 2.826], [4.614, 4.44, 2.826], [-3.076, 1.776, 2.826], [-1.538, 4.44, 2.826], [0.0, 7.103, 2.826], [-0.0, 1.782, 4.718], [1.537, 4.442, 4.731], [-4.617, 4.437, 4.714], [4.621, 4.436, 4.721], [-3.081, 1.766, 4.723], [-1.536, 4.444, 4.728], [0.0, 7.099, 4.726], [-6.158, 3.553, 5.347], [3.085, 3.54, 5.338], [-3.082, 3.547, 5.339], [-1.536, 6.22, 5.373], [-1.526, 0.887, 5.336], [-0.007, 3.551, 5.364], [1.531, 6.217, 5.363], [-3.092, 3.54, 7.214], [-1.547, 0.876, 7.217], [3.089, 3.562, 7.225], [-6.16, 3.566, 7.231], [-0.006, 3.584, 7.271], [-1.492, 6.198, 7.286], [1.529, 6.182, 7.284], [3.088, 5.32, 7.784], [1.546, 2.679, 7.835], [-4.632, 2.669, 7.854], [-1.567, 2.642, 7.847], [-3.05, 5.311, 7.868], [-0.003, 0.008, 7.913], [0.006, 5.318, 7.938], [1.604, 2.953, 9.693], [-2.812, 4.986, 9.717], [-4.852, 2.692, 9.724], [-1.695, 2.745, 9.728], [-7.354, 2.696, 9.809], [3.638, 5.16, 9.861], [0.104, 5.3, 10.268], [-4.6, 4.596, 11.093], [0.028, 2.078, 11.136], [-3.594, 1.596, 11.373], [-2.234, 6.507, 11.38], [-2.004, 3.654, 12.34], [-6.217, 2.563, 12.363], [2.607, 4.292, 12.486], [0.157, 5.254, 13.273], [-1.384, 0.753, 13.304], [-4.389, 4.352, 13.622], [-2.365, 6.203, 14.223], [0.609, 2.523, 14.121], [-3.84, 1.681, 14.239], [-1.845, 3.492, 15.107], [-6.445, 2.58, 15.086], [2.725, 4.349, 15.124], [-1.333, 0.82, 15.99], [0.196, 5.216, 15.982], [-4.41, 4.371, 16.115], [-2.335, 6.148, 16.949], [0.694, 2.577, 16.872], [-3.885, 1.687, 16.912], [-1.84, 3.501, 17.851], [-6.462, 2.549, 17.74], [2.794, 4.367, 17.772], [-1.32, 0.783, 18.725], [0.221, 5.232, 18.744], [-4.363, 4.375, 18.77]]}}, {"contact_face": "(110)", "contact_strains_percent": [6.7, -5.2], "area_angstrom2": 73.7, "formula": "C72Rh29Sc30Si81", "electron_barrier_eV": 1.8, "hole_barrier_eV": 1.33, "interface_energy_J_per_m2": 1.47, "rough_electron_barrier_at_the_opposite_face_eV": 1.34, "k_mesh": [4, 4, 1], "largest_force_eV_per_angstrom": 0.116, "relaxation_settled": true, "thickest_mixed_layer_angstrom": 2.5, "contact_atoms": 59, "contact_atoms_over_3.6_angstrom_from_the_semiconductors": 32, "structure_from_the_learned_potential": {"lattice_angstrom": [[6.152, 5.327, 0.0], [-4.614, 7.991, 0.0], [1.338, 3.624, 35.695]], "species": ["Sc", "Sc", "Rh", "Sc", "Rh", "Sc", "Rh", "Rh", "Sc", "Rh", "Si", "Rh", "Sc", "Sc", "Sc", "Sc", "Sc", "Rh", "Rh", "Rh", "Si", "Si", "Si", "Si", "Si", "Si", "Si", "Si", "Si", "C", "C", "C", "C", "C", "C", "C", "C", "C", "Si", "Si", "Si", "Si", "Si", "Si", "Si", "Si", "Si", "C", "C", "C", "C", "C", "C", "C", "C", "C", "Si", "Si", "Si", "Si", "Si", "Si", "Si", "Si", "Si", "C", "C", "C", "C", "C", "C", "C", "C", "C", "Si", "Si", "Si", "Si", "Si", "Si", "Si", "Si", "Si", "C", "C", "C", "C", "C", "C", "C", "C", "C", "Si", "Si", "Si", "Si", "Si", "Si", "Si", "Si", "Si", "C", "C", "C", "C", "C", "C", "C", "C", "C", "Si", "Si", "Si", "Si", "Si", "Si", "Si", "Si", "Si", "C", "C", "C", "C", "C", "C", "C", "C", "C", "Si", "Si", "Si", "Si", "Si", "Si", "Si", "Si", "Si", "C", "C", "C", "C", "C", "C", "C", "C", "C", "Si", "Si", "Si", "Si", "Si", "Si", "Si", "Si", "Si", "C", "C", "C", "C", "C", "C", "C", "C", "C", "Si", "Si", "Si", "Si", "Si", "Si", "Si", "Sc", "Sc", "Rh", "Rh", "Rh", "Rh", "Rh", "Sc", "Sc", "Sc", "Si", "Sc", "Sc", "Sc", "Rh", "Sc", "Rh", "Rh", "Rh", "Rh", "Sc", "Rh", "Rh", "Rh", "Rh", "Rh", "Sc", "Sc", "Sc", "Sc", "Sc", "Rh", "Rh", "Rh", "Rh", "Rh", "Sc", "Sc", "Sc", "Sc", "Sc"], "cartesian_positions_angstrom": [[-1.85, 7.864, -15.008], [5.233, 4.577, -15.015], [-0.56, 10.2, -14.9], [1.504, 8.402, -14.897], [3.324, 6.45, -14.869], [1.904, 3.983, -14.847], [0.048, 5.967, -14.856], [2.854, 10.874, -14.847], [-1.382, 3.572, -14.775], [0.566, 1.561, -14.751], [-3.752, 7.67, -12.976], [3.574, 4.218, -12.699], [1.262, 10.65, -12.676], [-2.128, 9.78, -12.654], [4.868, 6.554, -12.627], [1.669, 6.168, -12.606], [-1.558, 5.995, -12.583], [0.142, 8.255, -12.578], [3.295, 8.759, -12.519], [0.339, 3.748, -12.525], [-4.497, 7.964, -10.492], [3.169, 5.258, -10.45], [-1.414, 8.009, -10.444], [1.5, 8.06, -10.436], [0.052, 5.228, -10.427], [3.048, 10.55, -10.413], [-1.594, 2.77, -10.387], [-0.147, 10.663, -10.35], [1.422, 2.776, -10.356], [4.693, 6.234, -9.895], [-1.532, 6.188, -9.897], [1.584, 6.215, -9.881], [1.505, 11.517, -9.867], [-3.008, 8.908, -9.866], [3.002, 3.57, -9.666], [3.028, 8.864, -9.655], [0.005, 8.906, -9.655], [-0.071, 3.566, -9.623], [4.643, 6.222, -7.929], [1.554, 6.214, -7.924], [-1.534, 6.206, -7.924], [-3.054, 8.895, -7.914], [1.529, 11.534, -7.908], [0.0, 8.889, -7.811], [3.055, 3.559, -7.814], [3.06, 8.877, -7.809], [-0.018, 3.561, -7.786], [-3.073, 7.106, -7.32], [0.005, 7.088, -7.284], [4.623, 4.451, -7.283], [3.09, 7.083, -7.274], [0.013, 1.764, -7.261], [1.527, 4.462, -7.231], [-1.558, 4.457, -7.229], [-1.546, 9.769, -7.225], [1.533, 9.784, -7.222], [4.621, 4.446, -5.364], [0.002, 1.768, -5.355], [1.537, 4.452, -5.341], [1.536, 9.777, -5.336], [-3.073, 7.106, -5.379], [-1.544, 9.766, -5.338], [3.08, 7.094, -5.36], [-1.544, 4.451, -5.339], [0.002, 7.096, -5.365], [1.543, 11.553, -4.729], [-3.079, 8.873, -4.726], [3.08, 3.558, -4.727], [3.074, 8.874, -4.725], [-1.54, 6.224, -4.728], [-0.001, 8.875, -4.726], [4.615, 6.215, -4.726], [-0.002, 3.551, -4.727], [1.538, 6.222, -4.721], [1.538, 11.543, -2.832], [-3.076, 8.879, -2.832], [3.076, 3.552, -2.832], [3.076, 8.879, -2.832], [-1.538, 6.215, -2.832], [0.0, 8.879, -2.832], [4.614, 6.215, -2.832], [0.0, 3.552, -2.832], [1.538, 6.215, -2.832], [-3.076, 5.327, -2.209], [-1.538, 7.991, -2.209], [0.0, 10.655, -2.209], [-1.538, 2.664, -2.209], [0.0, 5.327, -2.209], [1.538, 7.991, -2.209], [0.0, 0.0, -2.209], [1.538, 2.664, -2.209], [3.076, 5.327, -2.209], [-3.076, 5.327, -0.315], [-1.538, 7.991, -0.315], [0.0, 10.655, -0.315], [-1.538, 2.664, -0.315], [0.0, 5.327, -0.315], [1.538, 7.991, -0.315], [0.0, 0.0, -0.315], [1.538, 2.664, -0.315], [3.076, 5.327, -0.315], [1.538, 11.543, 0.315], [-3.076, 8.879, 0.315], [3.076, 3.552, 0.315], [3.076, 8.879, 0.315], [-1.538, 6.215, 0.315], [0.0, 8.879, 0.315], [4.614, 6.215, 0.315], [0.0, 3.552, 0.315], [1.538, 6.215, 0.315], [1.538, 11.543, 2.203], [-3.076, 8.879, 2.203], [3.076, 3.552, 2.203], [3.076, 8.879, 2.203], [-1.538, 6.215, 2.203], [0.0, 8.879, 2.203], [4.614, 6.215, 2.203], [0.0, 3.552, 2.203], [1.538, 6.215, 2.203], [4.614, 4.44, 2.826], [0.0, 1.776, 2.826], [1.538, 4.44, 2.826], [1.538, 9.767, 2.826], [-3.076, 7.103, 2.826], [-1.538, 9.767, 2.826], [3.076, 7.103, 2.826], [-1.538, 4.44, 2.826], [0.0, 7.103, 2.826], [4.618, 4.43, 4.726], [-0.002, 1.778, 4.713], [1.55, 4.434, 4.717], [1.522, 9.771, 4.733], [-3.079, 7.092, 4.732], [-1.534, 9.769, 4.725], [3.074, 7.106, 4.709], [-1.534, 4.438, 4.722], [-0.004, 7.113, 4.729], [1.538, 11.539, 5.395], [-3.076, 8.875, 5.331], [3.084, 3.549, 5.369], [3.064, 8.887, 5.331], [-1.531, 6.21, 5.375], [-0.015, 8.882, 5.392], [4.61, 6.208, 5.322], [0.015, 3.557, 5.348], [1.535, 6.211, 5.328], [1.537, 6.202, 7.199], [-3.085, 8.873, 7.2], [3.075, 8.869, 7.209], [4.602, 6.236, 7.202], [-0.002, 3.537, 7.244], [-1.52, 6.201, 7.27], [3.119, 3.538, 7.28], [1.508, 11.53, 7.322], [-0.023, 8.918, 7.323], [-1.542, 2.668, 7.75], [1.52, 7.98, 7.812], [3.077, 5.328, 7.838], [-0.018, 0.028, 7.838], [1.561, 2.648, 7.842], [-3.055, 5.31, 7.897], [-1.576, 7.976, 7.896], [0.03, 5.309, 7.911], [-0.004, 10.662, 7.991], [1.609, 7.681, 9.663], [0.116, 0.34, 9.706], [2.913, 5.595, 9.713], [1.507, 2.461, 9.719], [-2.025, 7.896, 9.75], [-2.915, 5.377, 9.79], [0.276, 5.417, 9.821], [4.391, 7.995, 9.865], [-0.05, 10.82, 10.318], [1.83, 4.207, 11.256], [2.089, 9.306, 11.342], [4.61, 5.493, 11.358], [-1.237, 4.722, 11.537], [-1.953, 9.283, 11.709], [-0.016, 7.314, 11.788], [-3.473, 6.879, 11.848], [0.141, 2.296, 11.994], [3.349, 7.509, 12.354], [3.559, 5.247, 13.852], [-0.267, 9.558, 13.855], [0.308, 4.979, 13.907], [-1.612, 6.991, 13.976], [3.118, 9.911, 13.955], [1.161, 11.765, 14.035], [2.113, 3.049, 14.014], [1.656, 7.488, 13.989], [-1.222, 2.561, 14.157], [-3.64, 8.716, 14.3], [1.357, 9.59, 16.257], [5.297, 5.81, 16.296], [-1.397, 4.779, 16.261], [-1.965, 9.059, 16.314], [1.931, 5.286, 16.238], [-3.364, 6.586, 16.339], [0.568, 2.941, 16.343], [-0.03, 7.193, 16.224], [-0.64, 11.431, 16.299], [3.292, 7.668, 16.255], [1.091, 11.712, 18.535], [-1.179, 2.624, 18.518], [-1.689, 6.919, 18.557], [2.28, 3.194, 18.564], [1.634, 7.414, 18.557], [-3.702, 8.768, 18.504], [0.264, 5.079, 18.548], [-0.309, 9.287, 18.546], [3.633, 5.579, 18.516], [3.043, 9.803, 18.552]]}, "structure_relaxed_in_r2scan": {"lattice_angstrom": [[6.152, 5.327, 0.0], [-4.614, 7.991, 0.0], [1.34, 3.598, 35.696]], "species": ["Sc", "Sc", "Rh", "Sc", "Rh", "Sc", "Rh", "Rh", "Sc", "Rh", "Si", "Rh", "Sc", "Sc", "Sc", "Sc", "Sc", "Rh", "Rh", "Rh", "Si", "Si", "Si", "Si", "Si", "Si", "Si", "Si", "Si", "C", "C", "C", "C", "C", "C", "C", "C", "C", "Si", "Si", "Si", "Si", "Si", "Si", "Si", "Si", "Si", "C", "C", "C", "C", "C", "C", "C", "C", "C", "Si", "Si", "Si", "Si", "Si", "Si", "Si", "Si", "Si", "C", "C", "C", "C", "C", "C", "C", "C", "C", "Si", "Si", "Si", "Si", "Si", "Si", "Si", "Si", "Si", "C", "C", "C", "C", "C", "C", "C", "C", "C", "Si", "Si", "Si", "Si", "Si", "Si", "Si", "Si", "Si", "C", "C", "C", "C", "C", "C", "C", "C", "C", "Si", "Si", "Si", "Si", "Si", "Si", "Si", "Si", "Si", "C", "C", "C", "C", "C", "C", "C", "C", "C", "Si", "Si", "Si", "Si", "Si", "Si", "Si", "Si", "Si", "C", "C", "C", "C", "C", "C", "C", "C", "C", "Si", "Si", "Si", "Si", "Si", "Si", "Si", "Si", "Si", "C", "C", "C", "C", "C", "C", "C", "C", "C", "Si", "Si", "Si", "Si", "Si", "Si", "Si", "Sc", "Sc", "Rh", "Rh", "Rh", "Rh", "Rh", "Sc", "Sc", "Sc", "Si", "Sc", "Sc", "Sc", "Rh", "Sc", "Rh", "Rh", "Rh", "Rh", "Sc", "Rh", "Rh", "Rh", "Rh", "Rh", "Sc", "Sc", "Sc", "Sc", "Sc", "Rh", "Rh", "Rh", "Rh", "Rh", "Sc", "Sc", "Sc", "Sc", "Sc"], "cartesian_positions_angstrom": [[-1.855, 7.884, -15.007], [5.229, 4.618, -15.02], [-0.56, 10.223, -14.928], [1.5, 8.417, -14.904], [3.334, 6.483, -14.889], [1.9, 4.008, -14.847], [0.039, 5.997, -14.877], [2.814, 10.888, -14.875], [-1.386, 3.6, -14.779], [0.546, 1.596, -14.773], [-3.717, 7.682, -12.999], [3.572, 4.244, -12.739], [1.23, 10.662, -12.695], [-2.119, 9.813, -12.669], [4.894, 6.562, -12.606], [1.677, 6.179, -12.593], [-1.541, 5.996, -12.585], [0.167, 8.286, -12.572], [3.298, 8.779, -12.554], [0.33, 3.784, -12.551], [-4.503, 7.963, -10.478], [3.164, 5.238, -10.457], [-1.402, 8.009, -10.455], [1.491, 8.055, -10.44], [0.05, 5.219, -10.423], [3.054, 10.536, -10.429], [-1.609, 2.769, -10.398], [-0.145, 10.638, -10.363], [1.399, 2.766, -10.379], [4.683, 6.221, -9.881], [-1.531, 6.182, -9.886], [1.584, 6.204, -9.87], [1.511, 11.51, -9.861], [-3.011, 8.893, -9.848], [2.995, 3.544, -9.67], [3.019, 8.856, -9.643], [0.009, 8.903, -9.632], [-0.083, 3.552, -9.61], [4.643, 6.218, -7.93], [1.556, 6.207, -7.928], [-1.535, 6.199, -7.929], [-3.048, 8.887, -7.914], [1.53, 11.524, -7.915], [0.001, 8.883, -7.805], [3.052, 3.547, -7.824], [3.058, 8.872, -7.811], [-0.021, 3.554, -7.789], [-3.074, 7.098, -7.309], [0.006, 7.08, -7.273], [4.62, 4.443, -7.279], [3.091, 7.08, -7.263], [0.015, 1.757, -7.252], [1.528, 4.454, -7.224], [-1.558, 4.451, -7.218], [-1.545, 9.763, -7.213], [1.534, 9.777, -7.21], [4.621, 4.442, -5.367], [0.004, 1.764, -5.355], [1.537, 4.449, -5.343], [1.536, 9.775, -5.336], [-3.073, 7.102, -5.378], [-1.545, 9.764, -5.338], [3.081, 7.09, -5.36], [-1.545, 4.448, -5.339], [0.003, 7.09, -5.364], [1.542, 11.55, -4.724], [-3.078, 8.871, -4.72], [3.08, 3.555, -4.723], [3.074, 8.873, -4.72], [-1.54, 6.221, -4.723], [-0.001, 8.872, -4.722], [4.616, 6.212, -4.723], [-0.001, 3.548, -4.723], [1.54, 6.219, -4.717], [1.538, 11.543, -2.832], [-3.076, 8.879, -2.832], [3.076, 3.552, -2.832], [3.076, 8.879, -2.832], [-1.538, 6.215, -2.832], [0.0, 8.879, -2.832], [4.614, 6.215, -2.832], [0.0, 3.552, -2.832], [1.538, 6.215, -2.832], [-3.076, 5.327, -2.209], [-1.538, 7.991, -2.209], [0.0, 10.655, -2.209], [-1.538, 2.664, -2.209], [0.0, 5.327, -2.209], [1.538, 7.991, -2.209], [0.0, 0.0, -2.209], [1.538, 2.664, -2.209], [3.076, 5.327, -2.209], [-3.076, 5.327, -0.315], [-1.538, 7.991, -0.315], [0.0, 10.655, -0.315], [-1.538, 2.664, -0.315], [0.0, 5.327, -0.315], [1.538, 7.991, -0.315], [0.0, 0.0, -0.315], [1.538, 2.664, -0.315], [3.076, 5.327, -0.315], [1.538, 11.543, 0.315], [-3.076, 8.879, 0.315], [3.076, 3.552, 0.315], [3.076, 8.879, 0.315], [-1.538, 6.215, 0.315], [0.0, 8.879, 0.315], [4.614, 6.215, 0.315], [0.0, 3.552, 0.315], [1.538, 6.215, 0.315], [1.538, 11.543, 2.203], [-3.076, 8.879, 2.203], [3.076, 3.552, 2.203], [3.076, 8.879, 2.203], [-1.538, 6.215, 2.203], [0.0, 8.879, 2.203], [4.614, 6.215, 2.203], [0.0, 3.552, 2.203], [1.538, 6.215, 2.203], [4.614, 4.44, 2.826], [0.0, 1.776, 2.826], [1.538, 4.44, 2.826], [1.538, 9.767, 2.826], [-3.076, 7.103, 2.826], [-1.538, 9.767, 2.826], [3.076, 7.103, 2.826], [-1.538, 4.44, 2.826], [0.0, 7.103, 2.826], [4.62, 4.431, 4.728], [0.001, 1.778, 4.716], [1.552, 4.432, 4.716], [1.525, 9.771, 4.736], [-3.077, 7.094, 4.734], [-1.532, 9.77, 4.726], [3.08, 7.106, 4.71], [-1.531, 4.439, 4.723], [-0.001, 7.113, 4.729], [1.542, 11.542, 5.395], [-3.073, 8.878, 5.332], [3.085, 3.548, 5.364], [3.068, 8.888, 5.33], [-1.528, 6.212, 5.368], [-0.013, 8.881, 5.389], [4.615, 6.209, 5.323], [0.019, 3.557, 5.346], [1.54, 6.211, 5.318], [1.548, 6.208, 7.183], [-3.082, 8.877, 7.201], [3.081, 8.869, 7.21], [4.611, 6.236, 7.206], [0.001, 3.541, 7.243], [-1.518, 6.204, 7.263], [3.124, 3.539, 7.279], [1.513, 11.534, 7.33], [-0.018, 8.917, 7.324], [-1.537, 2.668, 7.745], [1.526, 7.977, 7.808], [3.084, 5.331, 7.827], [-0.005, 0.038, 7.855], [1.565, 2.651, 7.85], [-3.044, 5.31, 7.895], [-1.58, 7.978, 7.903], [0.037, 5.32, 7.894], [-0.0, 10.664, 7.985], [1.572, 7.668, 9.654], [0.132, 0.351, 9.726], [2.945, 5.575, 9.695], [1.497, 2.509, 9.721], [-2.009, 7.874, 9.753], [-2.949, 5.362, 9.782], [0.252, 5.429, 9.792], [4.346, 7.992, 9.86], [-0.066, 10.809, 10.353], [1.77, 4.279, 11.237], [2.114, 9.263, 11.325], [4.612, 5.513, 11.342], [-1.229, 4.702, 11.508], [-2.0, 9.304, 11.65], [-0.0, 7.279, 11.803], [-3.445, 6.856, 11.865], [0.094, 2.343, 11.992], [3.365, 7.502, 12.359], [3.568, 5.245, 13.848], [-0.297, 9.571, 13.812], [0.291, 4.986, 13.942], [-1.626, 6.989, 13.988], [3.114, 9.896, 13.953], [1.158, 11.746, 14.039], [2.09, 3.056, 13.99], [1.661, 7.458, 13.983], [-1.224, 2.573, 14.195], [-3.672, 8.722, 14.278], [1.351, 9.579, 16.252], [5.293, 5.811, 16.304], [-1.4, 4.786, 16.277], [-1.982, 9.064, 16.305], [1.932, 5.285, 16.242], [-3.381, 6.586, 16.324], [0.573, 2.942, 16.346], [-0.042, 7.21, 16.199], [-0.648, 11.424, 16.295], [3.279, 7.658, 16.247], [1.08, 11.704, 18.527], [-1.176, 2.626, 18.511], [-1.701, 6.926, 18.553], [2.276, 3.191, 18.548], [1.638, 7.416, 18.556], [-3.716, 8.766, 18.498], [0.258, 5.094, 18.542], [-0.319, 9.286, 18.534], [3.632, 5.572, 18.52], [3.038, 9.801, 18.556]]}}, {"contact_face": "(110)", "contact_strains_percent": [4.8, -6.1], "area_angstrom2": 57.4, "formula": "C56Rh23Sc24Si63", "electron_barrier_eV": 1.54, "hole_barrier_eV": 1.6, "interface_energy_J_per_m2": 1.52, "rough_electron_barrier_at_the_opposite_face_eV": 1.33, "k_mesh": [6, 4, 1], "largest_force_eV_per_angstrom": 0.059, "relaxation_settled": true, "thickest_mixed_layer_angstrom": 0.3, "contact_atoms": 47, "contact_atoms_over_3.6_angstrom_from_the_semiconductors": 28, "structure_from_the_learned_potential": {"lattice_angstrom": [[4.614, 2.664, 0.0], [-7.689, 7.991, 0.0], [-1.719, 1.805, 35.946]], "species": ["Sc", "Sc", "Sc", "Rh", "Rh", "Sc", "Rh", "Rh", "Rh", "Sc", "Sc", "Rh", "Sc", "Rh", "Si", "Sc", "Si", "Si", "Si", "Si", "Si", "Si", "Si", "C", "C", "C", "C", "C", "C", "C", "Si", "Si", "Si", "Si", "Si", "Si", "Si", "C", "C", "C", "C", "C", "C", "C", "Si", "Si", "Si", "Si", "Si", "Si", "Si", "C", "C", "C", "C", "C", "C", "C", "Si", "Si", "Si", "Si", "Si", "Si", "Si", "C", "C", "C", "C", "C", "C", "C", "Si", "Si", "Si", "Si", "Si", "Si", "Si", "C", "C", "C", "C", "C", "C", "C", "Si", "Si", "Si", "Si", "Si", "Si", "Si", "C", "C", "C", "C", "C", "C", "C", "Si", "Si", "Si", "Si", "Si", "Si", "Si", "C", "C", "C", "C", "C", "C", "C", "Si", "Si", "Si", "Si", "Si", "Si", "Si", "C", "C", "C", "C", "C", "C", "C", "Si", "Si", "Si", "Si", "Si", "Si", "Sc", "Rh", "Rh", "Rh", "Rh", "Sc", "Sc", "Sc", "Sc", "Sc", "Rh", "Rh", "Sc", "Rh", "Rh", "Sc", "Sc", "Sc", "Sc", "Sc", "Rh", "Rh", "Rh", "Rh", "Sc", "Sc", "Sc", "Sc", "Rh", "Rh", "Rh", "Rh"], "cartesian_positions_angstrom": [[3.061, 3.512, -15.176], [0.054, 4.91, -15.091], [-6.176, 7.462, -15.084], [0.75, 2.191, -15.112], [-3.921, 8.846, -15.088], [-3.113, 6.123, -14.974], [-0.822, 7.483, -14.944], [-2.172, 3.49, -14.883], [-0.144, 0.294, -12.936], [2.169, 1.473, -12.805], [-2.625, 8.323, -12.753], [-4.843, 6.815, -12.731], [-3.754, 4.018, -12.684], [-1.776, 5.755, -12.565], [2.381, 4.301, -12.636], [-0.216, 3.404, -12.516], [4.593, 2.686, -10.553], [-4.597, 7.917, -10.47], [-0.121, 5.357, -10.399], [-2.979, 5.429, -10.382], [1.541, 2.693, -10.379], [-1.657, 2.598, -10.361], [-1.402, 7.98, -10.332], [-3.033, 8.869, -9.88], [-0.07, 3.538, -9.858], [-6.136, 8.87, -9.849], [-3.141, 3.585, -9.819], [3.074, 3.528, -9.722], [-4.54, 6.226, -9.68], [-1.515, 6.255, -9.601], [-6.142, 8.875, -7.925], [-3.061, 8.877, -7.926], [-0.022, 3.546, -7.904], [-3.102, 3.566, -7.883], [3.078, 3.542, -7.863], [-4.591, 6.226, -7.817], [-1.534, 6.231, -7.769], [1.52, 4.441, -7.288], [-6.155, 7.11, -7.272], [-4.605, 9.752, -7.282], [0.009, 1.776, -7.282], [-1.548, 4.426, -7.252], [-3.072, 7.13, -7.215], [0.012, 7.115, -7.204], [0.006, 1.778, -5.369], [-6.157, 7.11, -5.361], [-4.612, 9.762, -5.37], [0.009, 7.108, -5.325], [-3.076, 7.121, -5.332], [1.532, 4.439, -5.367], [-1.539, 4.428, -5.347], [1.539, 0.891, -4.731], [-4.616, 6.224, -4.718], [-3.076, 8.891, -4.717], [-3.074, 3.545, -4.716], [-1.538, 6.212, -4.72], [3.077, 3.553, -4.742], [0.002, 3.549, -4.728], [1.538, 0.888, -2.832], [-4.614, 6.215, -2.832], [-3.076, 8.879, -2.832], [-3.076, 3.552, -2.832], [-1.538, 6.215, -2.832], [3.076, 3.552, -2.832], [0.0, 3.552, -2.832], [-4.614, 7.991, -2.209], [-3.076, 5.327, -2.209], [-1.538, 7.991, -2.209], [-1.538, 2.664, -2.209], [0.0, 5.327, -2.209], [0.0, 0.0, -2.209], [1.538, 2.664, -2.209], [-4.614, 7.991, -0.315], [-3.076, 5.327, -0.315], [-1.538, 7.991, -0.315], [-1.538, 2.664, -0.315], [0.0, 5.327, -0.315], [0.0, 0.0, -0.315], [1.538, 2.664, -0.315], [1.538, 0.888, 0.315], [-4.614, 6.215, 0.315], [-3.076, 8.879, 0.315], [-3.076, 3.552, 0.315], [-1.538, 6.215, 0.315], [3.076, 3.552, 0.315], [0.0, 3.552, 0.315], [1.538, 0.888, 2.203], [-4.614, 6.215, 2.203], [-3.076, 8.879, 2.203], [-3.076, 3.552, 2.203], [-1.538, 6.215, 2.203], [3.076, 3.552, 2.203], [0.0, 3.552, 2.203], [0.0, 1.776, 2.826], [-6.152, 7.103, 2.826], [-4.614, 9.767, 2.826], [0.0, 7.103, 2.826], [-3.076, 7.103, 2.826], [1.538, 4.44, 2.826], [-1.538, 4.44, 2.826], [0.004, 1.779, 4.72], [-6.151, 7.096, 4.719], [-4.611, 9.763, 4.714], [0.007, 7.108, 4.726], [-3.081, 7.106, 4.716], [1.536, 4.442, 4.725], [-1.545, 4.439, 4.719], [1.542, 0.881, 5.337], [-4.61, 6.216, 5.367], [-3.079, 8.875, 5.355], [-3.074, 3.544, 5.39], [-1.535, 6.218, 5.332], [3.079, 3.554, 5.348], [-0.011, 3.563, 5.362], [-1.532, 6.227, 7.197], [3.08, 3.542, 7.226], [-6.114, 8.837, 7.219], [-0.02, 3.563, 7.248], [-3.113, 8.851, 7.253], [-4.612, 6.253, 7.271], [-3.07, 3.537, 7.297], [1.523, 2.654, 7.774], [-3.068, 10.641, 7.819], [-3.054, 5.33, 7.839], [-1.538, 7.998, 7.841], [-0.023, 5.348, 7.91], [-1.524, 2.634, 7.923], [-4.614, 7.99, 7.938], [1.336, 2.438, 9.585], [0.153, 0.091, 9.678], [-2.837, 5.48, 9.68], [-1.602, 7.882, 9.716], [-0.38, 5.623, 9.788], [-1.173, 2.426, 9.802], [-4.641, 8.033, 10.298], [2.928, 2.891, 11.126], [-4.382, 4.921, 11.262], [-2.279, 9.345, 11.477], [-1.263, 4.106, 11.524], [1.358, 5.014, 11.754], [0.471, 1.602, 11.896], [-2.234, 6.63, 11.989], [-4.12, 9.884, 13.684], [-5.418, 6.086, 13.796], [-1.648, 1.935, 13.914], [-0.322, 5.961, 13.927], [-2.578, 4.508, 14.038], [-6.384, 8.601, 14.133], [-3.195, 7.383, 14.197], [0.552, 3.394, 14.187], [1.342, 5.316, 16.36], [-0.24, 1.214, 16.28], [-1.681, 6.682, 16.286], [-4.796, 7.995, 16.303], [-0.986, 3.977, 16.301], [2.08, 2.618, 16.286], [-4.01, 5.33, 16.295], [-2.47, 9.297, 16.327], [0.549, 3.264, 18.56], [-4.039, 9.923, 18.616], [-2.493, 4.684, 18.596], [-5.557, 6.022, 18.604], [-1.757, 1.955, 18.553], [-6.356, 8.626, 18.609], [-0.191, 6.011, 18.581], [-3.229, 7.3, 18.655]]}, "structure_relaxed_in_r2scan": {"lattice_angstrom": [[4.614, 2.664, 0.0], [-7.689, 7.991, 0.0], [-1.786, 1.711, 35.959]], "species": ["Sc", "Sc", "Sc", "Rh", "Rh", "Sc", "Rh", "Rh", "Rh", "Sc", "Sc", "Rh", "Sc", "Rh", "Si", "Sc", "Si", "Si", "Si", "Si", "Si", "Si", "Si", "C", "C", "C", "C", "C", "C", "C", "Si", "Si", "Si", "Si", "Si", "Si", "Si", "C", "C", "C", "C", "C", "C", "C", "Si", "Si", "Si", "Si", "Si", "Si", "Si", "C", "C", "C", "C", "C", "C", "C", "Si", "Si", "Si", "Si", "Si", "Si", "Si", "C", "C", "C", "C", "C", "C", "C", "Si", "Si", "Si", "Si", "Si", "Si", "Si", "C", "C", "C", "C", "C", "C", "C", "Si", "Si", "Si", "Si", "Si", "Si", "Si", "C", "C", "C", "C", "C", "C", "C", "Si", "Si", "Si", "Si", "Si", "Si", "Si", "C", "C", "C", "C", "C", "C", "C", "Si", "Si", "Si", "Si", "Si", "Si", "Si", "C", "C", "C", "C", "C", "C", "C", "Si", "Si", "Si", "Si", "Si", "Si", "Sc", "Rh", "Rh", "Rh", "Rh", "Sc", "Sc", "Sc", "Sc", "Sc", "Rh", "Rh", "Sc", "Rh", "Rh", "Sc", "Sc", "Sc", "Sc", "Sc", "Rh", "Rh", "Rh", "Rh", "Sc", "Sc", "Sc", "Sc", "Rh", "Rh", "Rh", "Rh"], "cartesian_positions_angstrom": [[3.164, 3.606, -15.208], [0.16, 4.986, -15.077], [-6.132, 7.573, -15.102], [0.837, 2.302, -15.152], [-3.848, 8.919, -15.138], [-3.038, 6.223, -14.963], [-0.772, 7.598, -14.969], [-2.077, 3.581, -14.817], [-0.048, 0.482, -12.94], [2.27, 1.649, -12.851], [-2.566, 8.476, -12.71], [-4.783, 6.978, -12.798], [-3.854, 4.208, -12.692], [-1.804, 5.918, -12.502], [2.347, 4.529, -12.773], [-0.158, 3.467, -12.468], [4.589, 2.669, -10.55], [-4.626, 7.886, -10.485], [-0.121, 5.361, -10.393], [-2.98, 5.409, -10.343], [1.519, 2.629, -10.4], [-1.679, 2.572, -10.396], [-1.434, 7.901, -10.343], [-3.056, 8.839, -9.889], [-0.079, 3.518, -9.883], [-6.155, 8.83, -9.807], [-3.138, 3.56, -9.797], [3.048, 3.503, -9.748], [-4.568, 6.18, -9.691], [-1.523, 6.215, -9.555], [-6.15, 8.85, -7.912], [-3.07, 8.855, -7.933], [-0.03, 3.528, -7.916], [-3.109, 3.546, -7.873], [3.069, 3.521, -7.884], [-4.604, 6.2, -7.828], [-1.539, 6.207, -7.744], [1.514, 4.418, -7.287], [-6.162, 7.084, -7.264], [-4.611, 9.737, -7.279], [-0.003, 1.758, -7.282], [-1.552, 4.402, -7.236], [-3.084, 7.109, -7.211], [0.006, 7.096, -7.189], [-0.0, 1.767, -5.372], [-6.162, 7.096, -5.36], [-4.613, 9.752, -5.371], [0.006, 7.098, -5.32], [-3.084, 7.109, -5.332], [1.527, 4.426, -5.368], [-1.541, 4.416, -5.342], [1.536, 0.882, -4.733], [-4.621, 6.214, -4.713], [-3.08, 8.88, -4.715], [-3.076, 3.535, -4.714], [-1.542, 6.204, -4.718], [3.072, 3.543, -4.741], [-0.0, 3.539, -4.725], [1.538, 0.888, -2.832], [-4.614, 6.215, -2.832], [-3.076, 8.879, -2.832], [-3.076, 3.552, -2.832], [-1.538, 6.215, -2.832], [3.076, 3.552, -2.832], [0.0, 3.552, -2.832], [-4.614, 7.991, -2.209], [-3.076, 5.327, -2.209], [-1.538, 7.991, -2.209], [-1.538, 2.664, -2.209], [0.0, 5.327, -2.209], [0.0, 0.0, -2.209], [1.538, 2.664, -2.209], [-4.614, 7.991, -0.315], [-3.076, 5.327, -0.315], [-1.538, 7.991, -0.315], [-1.538, 2.664, -0.315], [0.0, 5.327, -0.315], [0.0, 0.0, -0.315], [1.538, 2.664, -0.315], [1.538, 0.888, 0.315], [-4.614, 6.215, 0.315], [-3.076, 8.879, 0.315], [-3.076, 3.552, 0.315], [-1.538, 6.215, 0.315], [3.076, 3.552, 0.315], [0.0, 3.552, 0.315], [1.538, 0.888, 2.203], [-4.614, 6.215, 2.203], [-3.076, 8.879, 2.203], [-3.076, 3.552, 2.203], [-1.538, 6.215, 2.203], [3.076, 3.552, 2.203], [0.0, 3.552, 2.203], [0.0, 1.776, 2.826], [-6.152, 7.103, 2.826], [-4.614, 9.767, 2.826], [0.0, 7.103, 2.826], [-3.076, 7.103, 2.826], [1.538, 4.44, 2.826], [-1.538, 4.44, 2.826], [0.005, 1.779, 4.721], [-6.15, 7.097, 4.72], [-4.609, 9.764, 4.715], [0.009, 7.106, 4.728], [-3.081, 7.108, 4.718], [1.538, 4.442, 4.726], [-1.544, 4.437, 4.722], [1.544, 0.884, 5.331], [-4.61, 6.215, 5.363], [-3.076, 8.877, 5.352], [-3.073, 3.542, 5.39], [-1.535, 6.218, 5.328], [3.08, 3.555, 5.346], [-0.009, 3.564, 5.358], [-1.533, 6.225, 7.193], [3.088, 3.543, 7.228], [-6.112, 8.844, 7.214], [-0.017, 3.564, 7.249], [-3.108, 8.854, 7.252], [-4.615, 6.251, 7.271], [-3.071, 3.533, 7.306], [1.531, 2.658, 7.774], [-3.06, 10.644, 7.815], [-3.053, 5.327, 7.834], [-1.541, 7.993, 7.838], [-0.031, 5.345, 7.921], [-1.514, 2.634, 7.928], [-4.614, 7.992, 7.923], [1.376, 2.455, 9.589], [0.152, 0.1, 9.666], [-2.876, 5.499, 9.671], [-1.642, 7.878, 9.705], [-0.415, 5.631, 9.795], [-1.139, 2.431, 9.807], [-4.66, 8.035, 10.297], [2.959, 2.951, 11.116], [-4.433, 4.919, 11.218], [-2.287, 9.352, 11.44], [-1.195, 4.093, 11.55], [1.383, 5.054, 11.727], [0.526, 1.606, 11.874], [-2.266, 6.627, 11.983], [-4.145, 9.878, 13.638], [-5.417, 6.091, 13.743], [-1.675, 1.942, 13.93], [-0.317, 5.982, 13.916], [-2.561, 4.522, 14.034], [-6.4, 8.592, 14.134], [-3.189, 7.368, 14.202], [0.532, 3.39, 14.136], [1.336, 5.319, 16.338], [-0.253, 1.202, 16.25], [-1.676, 6.697, 16.269], [-4.806, 7.99, 16.289], [-0.984, 3.982, 16.298], [2.069, 2.615, 16.28], [-4.01, 5.332, 16.295], [-2.472, 9.286, 16.348], [0.541, 3.262, 18.542], [-4.057, 9.918, 18.619], [-2.492, 4.708, 18.589], [-5.554, 6.017, 18.62], [-1.759, 1.959, 18.532], [-6.371, 8.611, 18.601], [-0.177, 6.01, 18.575], [-3.237, 7.307, 18.671]]}}], "notes_on_the_results": {"notes": ["in 1 of its 3 cells the two crystals have mixed, so the interface isn't abrupt: the barrier there is that of the mixed layer found, and not of the contact's own crystal and face, and the interface energy includes the heat of that reaction, as far as this thin cell and short search let it go", "the search could add or remove atoms at the chemical potentials given, as if from a reservoir, and the interface energy includes what that gained; had the two crystals been their only source, with pure elements left over, the same cells would give 2.06 J/m², or less if those elements reacted in turn"]}, "run_times": ["structure search with the learned potential PET-MAD, 4 runs (161 to 212 atoms): 858 to 1,113 s each on 16 vCPUs (AMD EPYC).", "r²SCAN relaxation in our DFT code, 3 runs (161 to 212 atoms): 112 to 393 s each on 16 vCPUs (AMD EPYC, Intel Xeon).", "r²SCAN single point in our DFT code (161 atoms): 361 s on 16 vCPUs (AMD EPYC).", "r²SCAN single point in our DFT code, 2 runs (166 to 212 atoms): 205 to 329 s each on 16 vCPUs (Intel Xeon)."]}